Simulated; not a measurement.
{"material": "AlAs₀.₈₇₅P₀.₁₂₅/Ge on Ge(110)", "family": "junctions between semiconductors of different families", "design": {"substrate": "Ge", "face": "110", "first": "AlAs0.875P0.125", "second": "Ge"}, "junction": "AlAs₀.₈₇₅P₀.₁₂₅/Ge on Ge(110)", "substrate": "Ge", "face": "110", "method": "VASP. Each layer is strained to the substrate's lattice and relaxed in r²SCAN+rVV10. Its band edges are HSE06's, plus the shift that spin–orbit coupling gives the valence edge in r²SCAN. A superlattice of the two, relaxed in r²SCAN, lines them up. An alloy's conduction edge is the centre of its lowest unfolded valley. Its valence edge comes from the centre of its cell's three top levels, split again by the standard three-band formula, with its parents' calculated splitting under this strain and the cell's own strength of spin–orbit coupling.", "check_against_measurements": {"summary": "Against 14 measured junctions between families, the barrier for holes missed by 0.38 eV on average and by up to 0.75. Ten have germanium or its tin alloy as one side, six of them from one laboratory, and all ten steps came out too large in size. Only two join a III–V to a II–VI, and both came out about 0.2 eV too small. The other two, with silicon and copper chloride, came out 0.6 eV too small, and silicon-rich layers were left out of these rules after that was seen. Ten were measured on (001), where the offset depends on the interface's make-up, and all were calculated on (110). Barriers for electrons missed by 0.34 on average, their changes were no better than predicting none, and the gaps weren't scored.", "properties": {"barrier for holes": {"bar": "missed, with values 0.38 eV off on average against a bar of 0.34, though its error in a change is 0.17 where predicting no change has 0.49", "least_change_taken_as_resolved": "0.65 eV"}}, "failed": {"barrier for electrons": "an error in a change of 0.34 eV, against a bar of 0.17 and 0.33 for predicting no change"}}, "limits": "The atoms are at rest and the interfaces abrupt. Each layer is taken as coherent and uniform, whether or not it could be grown so. This method's gaps are mostly too small, by up to about 0.3 eV in cubic III–V compounds, 0.5 in cubic II–VI ones and 0.9 in ZnO, so it can close a narrow gap that is really open. Real interfaces between families mix and dope each other, which is left out. Against the centre of the top levels in cells of 256 atoms, in r²SCAN without spin–orbit coupling, an alloy's valence edge was mostly within 0.04 eV, but up to 0.12 too low in alloys of very unlike anions, whose highest, partly localised level lay up to 0.18 above it. The small cell also mixes the valleys, so the conduction edge can lie 0.3 eV above the cell's lowest level, and is then uncertain by about 0.1.", "definition": "A barrier is the step in energy that a carrier meets in passing from the first layer into the second, as the mean of the superlattice's two interfaces. For electrons it is the second layer's conduction edge less the first's, and for holes the first layer's valence edge less the second's.", "barriers_eV": {"HSE06": {"electrons": 0.039, "holes": -1.298}, "HSE06 with spin–orbit coupling": {"electrons": 0.039, "holes": -1.31}}, "alignment_as_calculated": "of type II, with electrons in the first layer and holes in the second, whose edges lie 0.68 eV apart, though its smaller barrier is near enough to zero for the method's error to change the type", "first_layer": {"material": "AlAs0.875P0.125", "cell": "one special quasirandom structure of 32 atoms", "unstrained_a_by_Vegards_law_A": 5.64, "mean_strain_in_plane_percent": 0.18, "strain_along_growth_axis_percent": -0.13, "mean_tensile_stress_in_plane_GPa": 0.3, "mean_bond_lengths_A": {"Al–As": 2.452, "Al–P": 2.391}, "band_gap_eV": {"HSE06": 2.071, "HSE06 with spin–orbit coupling": 1.987}, "HSE06_valleys_above_conduction_edge_eV": {"X": [0.0, 0.01, 0.01], "Δ": [0.15, 0.15, 0.15], "L": [0.85, 0.85, 0.88, 0.88], "Γ": [0.92]}, "splitting_of_top_two_valence_bands_from_its_parents_under_this_strain_eV": 0.014, "small_cells_own_highest_level_above_the_valence_edge_eV": 0.003, "structure_before_relaxing": {"cell_A": [[7.99, 0.0, 0.0], [0.0, 11.3, 0.0], [0.0, 0.0, 7.968]], "symbols": ["Al", "As", "Al", "As", "Al", "As", "Al", "As", "Al", "As", "Al", "As", "Al", "As", "Al", "As", "Al", "As", "Al", "As", "Al", "P", "Al", "As", "Al", "As", "Al", "As", "Al", "As", "Al", "P"], "positions_A": [[0.0, 0.0, 0.996], [0.0, 1.412, 2.988], [1.998, 2.825, 2.988], [1.998, 4.238, 0.996], [0.0, 0.0, 4.98], [0.0, 1.412, 6.972], [1.998, 2.825, 6.972], [1.998, 4.238, 4.98], [0.0, 5.65, 0.996], [0.0, 7.062, 2.988], [1.998, 8.475, 2.988], [1.998, 9.888, 0.996], [0.0, 5.65, 4.98], [0.0, 7.062, 6.972], [1.998, 8.475, 6.972], [1.998, 9.888, 4.98], [3.995, 0.0, 0.996], [3.995, 1.412, 2.988], [5.993, 2.825, 2.988], [5.993, 4.238, 0.996], [3.995, 0.0, 4.98], [3.995, 1.412, 6.972], [5.993, 2.825, 6.972], [5.993, 4.238, 4.98], [3.995, 5.65, 0.996], [3.995, 7.062, 2.988], [5.993, 8.475, 2.988], [5.993, 9.888, 0.996], [3.995, 5.65, 4.98], [3.995, 7.062, 6.972], [5.993, 8.475, 6.972], [5.993, 9.888, 4.98]]}, "structure_after_relaxing": {"cell_A": [[7.99, 0.0, 0.0], [0.0, 11.3, 0.0], [0.0, 0.0, 7.966]], "symbols": ["Al", "As", "Al", "As", "Al", "As", "Al", "As", "Al", "As", "Al", "As", "Al", "As", "Al", "As", "Al", "As", "Al", "As", "Al", "P", "Al", "As", "Al", "As", "Al", "As", "Al", "As", "Al", "P"], "positions_A": [[-0.003, -0.001, 0.993], [-0.007, 1.4, 2.997], [2.0, 2.811, 2.994], [2.005, 4.225, 0.987], [-0.043, -0.038, 4.982], [-0.007, 1.403, 6.961], [2.04, 2.775, 6.963], [2.004, 4.225, 4.988], [-0.006, 5.649, 0.989], [-0.009, 7.077, 2.994], [2.004, 8.486, 2.99], [2.007, 9.902, 0.989], [-0.0, 5.64, 4.985], [-0.009, 7.077, 6.964], [1.998, 8.477, 6.968], [2.006, 9.905, 4.985], [3.998, 0.036, 0.953], [4.002, 1.398, 2.996], [5.99, 2.821, 2.987], [5.986, 4.226, 0.987], [4.037, -0.001, 5.021], [4.002, 1.401, 6.962], [5.95, 2.784, 6.97], [5.986, 4.225, 4.988], [4.002, 5.658, 0.996], [4.004, 7.077, 2.994], [5.986, 8.522, 3.03], [5.984, 9.899, 0.989], [3.995, 5.649, 4.979], [4.004, 7.077, 6.964], [5.993, 8.513, 6.928], [5.984, 9.901, 4.986]]}}, "second_layer": {"material": "Ge", "cell": "four atoms", "unstrained_a_by_Vegards_law_A": 5.65, "mean_strain_in_plane_percent": 0.0, "strain_along_growth_axis_percent": -0.0, "mean_tensile_stress_in_plane_GPa": -0.1, "mean_bond_lengths_A": {"Ge–Ge": 2.447}, "band_gap_eV": {"HSE06": 0.812, "HSE06 with spin–orbit coupling": 0.716}, "HSE06_valleys_above_conduction_edge_eV": {"L": [-0.0, -0.0, 0.0, 0.0], "Γ": [0.09], "Δ": [0.24, 0.24, 0.24], "X": [0.44, 0.44, 0.44]}, "r2SCAN_splitting_of_top_two_valence_bands_eV": 0.0, "structure_before_relaxing": {"cell_A": [[3.995, 0.0, 0.0], [0.0, 5.65, 0.0], [0.0, 0.0, 3.995]], "symbols": ["Ge", "Ge", "Ge", "Ge"], "positions_A": [[0.0, 0.0, 0.999], [0.0, 1.412, 2.996], [1.998, 2.825, 2.996], [1.998, 4.238, 0.999]]}, "structure_after_relaxing": {"cell_A": [[3.995, 0.0, 0.0], [0.0, 5.65, 0.0], [0.0, 0.0, 3.995]], "symbols": ["Ge", "Ge", "Ge", "Ge"], "positions_A": [[0.0, 0.0, 0.999], [0.0, 1.412, 2.996], [1.998, 2.825, 2.996], [1.998, 4.238, 0.999]]}}, "superlattice_before_relaxing": {"cell_A": [[7.99, 0.0, 0.0], [0.0, 11.3, 0.0], [0.0, 0.0, 31.913]], "symbols": ["Al", "As", "Al", "As", "Al", "As", "Al", "As", "Al", "As", "Al", "As", "Al", "As", "Al", "As", "Al", "As", "Al", "As", "Al", "P", "Al", "As", "Al", "As", "Al", "As", "Al", "As", "Al", "P", "Al", "As", "Al", "As", "Al", "As", "Al", "As", "Al", "As", "Al", "As", "Al", "As", "Al", "As", "Al", "As", "Al", "As", "Al", "P", "Al", "As", "Al", "As", "Al", "As", "Al", "As", "Al", "P", "Ge", "Ge", "Ge", "Ge", "Ge", "Ge", "Ge", "Ge", "Ge", "Ge", "Ge", "Ge", "Ge", "Ge", "Ge", "Ge", "Ge", "Ge", "Ge", "Ge", "Ge", "Ge", "Ge", "Ge", "Ge", "Ge", "Ge", "Ge", "Ge", "Ge", "Ge", "Ge", "Ge", "Ge", "Ge", "Ge", "Ge", "Ge", "Ge", "Ge", "Ge", "Ge", "Ge", "Ge", "Ge", "Ge", "Ge", "Ge", "Ge", "Ge", "Ge", "Ge", "Ge", "Ge", "Ge", "Ge", "Ge", "Ge", "Ge", "Ge", "Ge", "Ge", "Ge", "Ge"], "positions_A": [[7.988, 11.299, 0.993], [7.983, 1.4, 2.997], [2.0, 2.811, 2.994], [2.005, 4.225, 0.987], [7.947, 11.262, 4.982], [7.983, 1.403, 6.961], [2.04, 2.775, 6.963], [2.004, 4.225, 4.988], [7.984, 5.649, 0.989], [7.981, 7.077, 2.994], [2.004, 8.486, 2.99], [2.007, 9.902, 0.989], [7.99, 5.64, 4.985], [7.981, 7.077, 6.964], [1.998, 8.477, 6.968], [2.006, 9.905, 4.985], [3.998, 0.036, 0.953], [4.002, 1.398, 2.996], [5.99, 2.821, 2.987], [5.986, 4.226, 0.987], [4.037, 11.299, 5.021], [4.002, 1.401, 6.962], [5.95, 2.784, 6.97], [5.986, 4.225, 4.988], [4.002, 5.658, 0.996], [4.004, 7.077, 2.994], [5.986, 8.522, 3.03], [5.984, 9.899, 0.989], [3.995, 5.649, 4.979], [4.004, 7.077, 6.964], [5.993, 8.513, 6.928], [5.984, 9.901, 4.986], [7.988, 11.299, 8.959], [7.983, 1.4, 10.963], [2.0, 2.811, 10.96], [2.005, 4.225, 8.953], [7.947, 11.262, 12.948], [7.983, 1.403, 14.927], [2.04, 2.775, 14.93], [2.004, 4.225, 12.954], [7.984, 5.649, 8.956], [7.981, 7.077, 10.96], [2.004, 8.486, 10.956], [2.007, 9.902, 8.955], [7.99, 5.64, 12.951], [7.981, 7.077, 14.93], [1.998, 8.477, 14.934], [2.006, 9.905, 12.952], [3.998, 0.036, 8.919], [4.002, 1.398, 10.962], [5.99, 2.821, 10.953], [5.986, 4.226, 8.953], [4.037, 11.299, 12.987], [4.002, 1.401, 14.928], [5.95, 2.784, 14.936], [5.986, 4.225, 12.954], [4.002, 5.658, 8.962], [4.004, 7.077, 10.96], [5.986, 8.522, 10.996], [5.984, 9.899, 8.955], [3.995, 5.649, 12.945], [4.004, 7.077, 14.93], [5.993, 8.513, 14.894], [5.984, 9.901, 12.952], [7.99, 0.0, 16.931], [7.99, 1.412, 18.928], [1.998, 2.825, 18.928], [1.998, 4.238, 16.931], [7.99, 0.0, 20.926], [7.99, 1.412, 22.924], [1.998, 2.825, 22.924], [1.998, 4.238, 20.926], [7.99, 0.0, 24.921], [7.99, 1.412, 26.919], [1.998, 2.825, 26.919], [1.998, 4.238, 24.921], [7.99, 0.0, 28.916], [7.99, 1.412, 30.914], [1.998, 2.825, 30.914], [1.998, 4.238, 28.916], [7.99, 5.65, 16.931], [7.99, 7.062, 18.928], [1.998, 8.475, 18.928], [1.998, 9.888, 16.931], [7.99, 5.65, 20.926], [7.99, 7.062, 22.924], [1.998, 8.475, 22.924], [1.998, 9.888, 20.926], [7.99, 5.65, 24.921], [7.99, 7.062, 26.919], [1.998, 8.475, 26.919], [1.998, 9.888, 24.921], [7.99, 5.65, 28.916], [7.99, 7.062, 30.914], [1.998, 8.475, 30.914], [1.998, 9.888, 28.916], [3.995, 0.0, 16.931], [3.995, 1.412, 18.928], [5.993, 2.825, 18.928], [5.993, 4.238, 16.931], [3.995, 0.0, 20.926], [3.995, 1.412, 22.924], [5.993, 2.825, 22.924], [5.993, 4.238, 20.926], [3.995, 0.0, 24.921], [3.995, 1.412, 26.919], [5.993, 2.825, 26.919], [5.993, 4.238, 24.921], [3.995, 0.0, 28.916], [3.995, 1.412, 30.914], [5.993, 2.825, 30.914], [5.993, 4.238, 28.916], [3.995, 5.65, 16.931], [3.995, 7.062, 18.928], [5.993, 8.475, 18.928], [5.993, 9.888, 16.931], [3.995, 5.65, 20.926], [3.995, 7.062, 22.924], [5.993, 8.475, 22.924], [5.993, 9.888, 20.926], [3.995, 5.65, 24.921], [3.995, 7.062, 26.919], [5.993, 8.475, 26.919], [5.993, 9.888, 24.921], [3.995, 5.65, 28.916], [3.995, 7.062, 30.914], [5.993, 8.475, 30.914], [5.993, 9.888, 28.916]]}, "superlattice_after_relaxing": {"cell_A": [[7.99, 0.0, 0.0], [0.0, 11.3, 0.0], [0.0, 0.0, 31.913]], "symbols": ["Al", "As", "Al", "As", "Al", "As", "Al", "As", "Al", "As", "Al", "As", "Al", "As", "Al", "As", "Al", "As", "Al", "As", "Al", "P", "Al", "As", "Al", "As", "Al", "As", "Al", "As", "Al", "P", "Al", "As", "Al", "As", "Al", "As", "Al", "As", "Al", "As", "Al", "As", "Al", "As", "Al", "As", "Al", "As", "Al", "As", "Al", "P", "Al", "As", "Al", "As", "Al", "As", "Al", "As", "Al", "P", "Ge", "Ge", "Ge", "Ge", "Ge", "Ge", "Ge", "Ge", "Ge", "Ge", "Ge", "Ge", "Ge", "Ge", "Ge", "Ge", "Ge", "Ge", "Ge", "Ge", "Ge", "Ge", "Ge", "Ge", "Ge", "Ge", "Ge", "Ge", "Ge", "Ge", "Ge", "Ge", "Ge", "Ge", "Ge", "Ge", "Ge", "Ge", "Ge", "Ge", "Ge", "Ge", "Ge", "Ge", "Ge", "Ge", "Ge", "Ge", "Ge", "Ge", "Ge", "Ge", "Ge", "Ge", "Ge", "Ge", "Ge", "Ge", "Ge", "Ge", "Ge", "Ge", "Ge", "Ge"], "positions_A": [[7.989, 11.257, 0.992], [7.982, 1.313, 3.027], [1.999, 2.715, 3.007], [1.996, 4.184, 1.034], [7.947, 11.18, 5.006], [7.985, 1.327, 6.977], [2.041, 2.696, 6.967], [2.005, 4.144, 4.991], [7.988, 5.619, 1.01], [7.98, 6.995, 3.042], [2.0, 8.389, 3.007], [1.997, 9.832, 1.018], [7.99, 5.553, 5.013], [7.982, 6.996, 6.982], [1.997, 8.394, 6.969], [2.006, 9.826, 4.99], [3.996, -0.041, 1.004], [4.003, 1.312, 3.046], [5.991, 2.729, 2.994], [5.994, 4.186, 1.018], [4.037, 11.218, 5.057], [4.002, 1.323, 6.985], [5.95, 2.705, 6.972], [5.986, 4.144, 4.989], [3.998, 5.615, 1.002], [4.005, 6.994, 3.028], [5.989, 8.43, 3.06], [5.993, 9.833, 1.036], [3.995, 5.564, 5.001], [4.004, 6.996, 6.979], [5.993, 8.429, 6.935], [5.983, 9.824, 5.003], [7.988, 11.218, 8.969], [7.984, 1.322, 10.97], [2.001, 2.731, 10.946], [2.004, 4.148, 8.948], [7.947, 11.17, 12.946], [7.983, 1.347, 14.911], [2.05, 2.718, 14.928], [2.004, 4.14, 12.931], [7.984, 5.567, 8.966], [7.982, 6.996, 10.966], [2.004, 8.401, 10.943], [2.006, 9.822, 8.95], [7.99, 5.545, 12.947], [7.982, 7.017, 14.905], [1.997, 8.428, 14.934], [2.006, 9.82, 12.927], [3.998, -0.047, 8.932], [4.001, 1.32, 10.968], [5.99, 2.739, 10.941], [5.986, 4.148, 8.948], [4.037, 11.207, 12.983], [4.004, 1.329, 14.911], [5.942, 2.732, 14.941], [5.987, 4.139, 12.933], [4.001, 5.576, 8.97], [4.004, 6.996, 10.966], [5.986, 8.437, 10.979], [5.984, 9.82, 8.951], [3.995, 5.554, 12.943], [4.004, 7.019, 14.909], [5.993, 8.468, 14.88], [5.984, 9.818, 12.917], [7.99, 0.02, 16.98], [7.992, 1.515, 18.92], [1.998, 2.932, 18.93], [2.008, 4.243, 16.871], [7.991, 0.088, 20.911], [7.99, 1.499, 22.911], [1.997, 2.913, 22.925], [1.997, 4.329, 20.931], [7.99, 0.09, 24.91], [7.99, 1.501, 26.905], [1.997, 2.914, 26.926], [1.998, 4.325, 24.925], [7.991, 0.105, 28.906], [7.992, 1.443, 30.946], [1.997, 2.856, 30.866], [1.997, 4.342, 28.919], [7.987, 5.65, 16.956], [7.992, 7.156, 18.898], [2.001, 8.578, 18.924], [2.002, 9.922, 16.885], [7.99, 5.744, 20.906], [7.99, 7.152, 22.909], [1.998, 8.564, 22.927], [1.996, 9.972, 20.928], [7.99, 5.739, 24.908], [7.99, 7.153, 26.905], [1.998, 8.566, 26.924], [1.998, 9.977, 24.924], [7.99, 5.754, 28.906], [7.992, 7.088, 30.95], [1.997, 8.498, 30.859], [1.997, 9.991, 28.918], [3.996, 0.049, 16.93], [3.994, 1.518, 18.9], [5.993, 2.927, 18.936], [5.982, 4.245, 16.886], [3.995, 0.084, 20.894], [3.996, 1.498, 22.9], [5.993, 2.913, 22.927], [5.993, 4.328, 20.933], [3.995, 0.091, 24.905], [3.995, 1.501, 26.905], [5.993, 2.914, 26.924], [5.992, 4.325, 24.925], [3.995, 0.105, 28.909], [3.994, 1.444, 30.952], [5.994, 2.851, 30.859], [5.993, 4.341, 28.917], [3.998, 5.67, 16.973], [3.994, 7.16, 18.916], [5.99, 8.575, 18.909], [5.989, 9.922, 16.868], [3.996, 5.741, 20.913], [3.995, 7.152, 22.913], [5.992, 8.565, 22.923], [5.994, 9.971, 20.918], [3.996, 5.739, 24.91], [3.995, 7.153, 26.906], [5.992, 8.567, 26.927], [5.992, 9.977, 24.924], [3.996, 5.754, 28.905], [3.993, 7.088, 30.947], [5.993, 8.496, 30.873], [5.993, 9.991, 28.927]]}, "run_times": ["r²SCAN+rVV10 relaxation of a strained layer in VASP, 2 runs (4 to 32 atoms): 65 to 680 s each on 16 vCPUs (Intel Xeon).", "r²SCAN and HSE06 levels of a strained layer in VASP, 2 runs (4 to 32 atoms): 246 to 478 s each on 16 vCPUs (AMD EPYC, Intel Xeon).", "r²SCAN levels of a strained layer, without and with spin–orbit coupling, in VASP, 2 runs (4 to 32 atoms): 62 to 355 s each on 16 vCPUs (AMD EPYC, Intel Xeon).", "r²SCAN relaxation of the superlattice in VASP (128 atoms): 1,640 s on 60 vCPUs (AMD EPYC)."]}